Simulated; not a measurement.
{"formula": "Pt4Si", "space_group": "P4/nmm", "property": "surface energy and work function", "of": {"face": "(1 1 3)", "termination": "2 Pt, with Si at 0.17 Å beneath it as cut"}, "method": {"name": "r²SCAN on a slab", "program": "dft", "known_error": "In our r²SCAN tests, work functions were 0.2 eV too low on average and up to 0.7 (37 faces of 16 crystals), and five elements' mean surface energies within 21% of measurement; compounds' are untested."}, "notes": ["The surface stress is rough: in our test on one face of a metal, it went from 0.8 to 1.9 N/m with the mesh and the thickness.", "The cut breaks 27.7 Pt–Pt (2.79 to 2.86 Å) and 11.1 Pt–Si (2.41 to 2.47 Å) bonds per nm², for the two new faces together.", "The slab is bare and stoichiometric. A learned potential (PET-OMat) chose its cut and starting positions, from which r²SCAN relaxed it. A reconstruction may have been missed, and no other thickness was tried.", "The values leave out spin–orbit coupling."], "structure": {"origin_choice": 2, "cell": {"a": 3.949, "c": 9.865}, "sites": [["Pt", "2a", 0.75, 0.25, 0], ["Pt", "2c", 0.25, 0.25, 0.4996], ["Pt", "4f", 0.75, 0.25, 0.2901], ["Si", "2c", 0.25, 0.25, 0.1497]], "relaxed_in": "r²SCAN", "starting_structure": "a calculated one, made by putting other elements into a structure from the Materials Project or the Crystallography Open Database and relaxing it with the learned potential PET-OMat", "slab": {"atoms": 50, "thickness_A": 10.6, "surface_cell": {"a": 5.58, "b": 13.24, "gamma": 77.8}}}, "values": {"surface_energy_J_per_m2": 1.65, "work_function_eV": 5.49, "tensile_surface_stress_averaged_over_directions_N_per_m": 3.5, "outer_atoms_move_out_from_slab_middle_A": {"Pt": -0.17}}, "ground_state": {"method": "r²SCAN", "program": "dft", "energy_above_hull_meV_per_atom": 4, "magnetic_order": "none"}, "run_times": {"this_property": ["The learned potential PET-OMat, first guess at the structure, which DFT may not use (10 atoms): 8 s on 4 vCPUs (Intel Xeon).", "The learned potential PET-OMat, screening and relaxations of candidate slabs, 3 runs (at most 112 atoms): from 34 s (1 face) to 3.4 min (12 faces) on 16 vCPUs (AMD EPYC), summing to 4.9 min.", "r²SCAN relaxation in a fixed cell (50 atoms, 21 k-points, cell with vacuum, 5 steps): 84 s on 16 vCPUs (AMD EPYC).", "r²SCAN single point, 2 runs: 2.4 min (10 atoms, 1,550 k-points) and 3.2 min (50 atoms, 50 k-points, cell with vacuum) on 4 vCPUs.", "r²SCAN single point (20 atoms, 700 k-points): 23 s on 16 vCPUs (AMD EPYC).", "r²SCAN relaxation in a fixed cell, 3 runs (cell with vacuum): from 16 s (20 atoms, 100 k-points, 4 steps) to 35 s (30 atoms, 40 k-points, 5 steps) on 16 vCPUs (AMD EPYC), summing to 84 s.", "r²SCAN single point, 5 runs: from 10 s (10 atoms, 1,372 k-points) to 42 s (40 atoms, 100 k-points, cell with vacuum) on 16 vCPUs (AMD EPYC), summing to 2.0 min.", "Together these used 3.1 vCPU-hours.", "These runs were for 4 cuts of its faces together."]}}